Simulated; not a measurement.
{"material": "amorphous SiO₂/largely crystalline HfO₂ with an oxide layer of 75% Ho and 25% Nb", "family": "dipole layers between amorphous silica and largely crystalline hafnia", "design": {"dopant": "Nb", "codopant": "Ho", "share": 75}, "added_cations_1e14_per_cm2": {"Ho": 5.44, "Nb": 1.81}, "method": "Learned potentials made this structure. NEP89 quenched the two films, and PET-MAD relaxed them, and then, with every mass set to 25 u, melted the middle of the stack at 5000 K, held it at 3200 K for 4.5 ps, cooled it to 1400 K in 9 ps and then to 100 K, and relaxed it. r²SCAN in our DFT code at 500 eV (PAW, Γ point, dipole correction) then relaxed it for up to 12 steps, towards 0.12 eV/Å. Atoms tagged 0 stayed where the potentials put them, and those tagged 2 moved as one body. The undoped stacks' and crystalline oxides' values were calculated beforehand in our DFT code, with the same PAW files. A threshold shift is the vacuum step of a blank, which is the same stack with a layer of HfO₂, less this stack's. The learned potential is poor for open 4f shells, so it melted Y in place of Ho, and only the DFT relaxation tells the two apart. There Ho is trivalent, with its 4f electrons held in the core, so their levels are left out of the gap.", "check_against_measurements": "This method missed its check: for six elements, differences between mean shifts were 0.32 V off, where 0.25 was allowed and predicting no change gives 0.44. That supports a large change's direction, and not its size. The other quantities are unchecked. No measured shift was compared for Ho. No measured shift was compared for Nb.", "limits": "There is no silicon channel, gate metal or fixed charge, and the layer was put at the interface by hand. The potentials have no explicit long-range electrostatics. PET-MAD's energies favour large dipoles more than r²SCAN's do, so it probably exaggerates differences between layers. The slab's free faces can set its gap. The melt's height is fixed by an assumed volume for each oxide, which the added thickness mostly repeats.", "note": "This is one small glass. Its step scatters from glass to glass by 0.6 to 1.2 V, depending on the layer, so only the mean of many is a prediction. A state's shares are as our DFT code divides it among the atoms, and another division would give other shares.", "caution": "Some of these results are doubtful; see the notes after them.", "zero_of_the_shifts": "The blank only adds HfO₂ to HfO₂, which should shift nothing, yet its vacuum step lies 0.26 ± 0.05 V from that of the stack with no layer, for an unknown cause. So the zero of these shifts is unsure by about that much, and those from the blank were mostly more negative than the measured ones.", "threshold_shift_of_all_cells_V": {"mean": -0.393, "standard_error": 0.077, "cells": 127, "mean_from_the_stack_with_no_layer": -0.137}, "r2SCAN": {"vacuum_step_hafnia_less_silica_eV": 1.173, "slab_gap_eV": 2.161, "highest_filled_state_shares": {"O": 0.96, "Si": 0.0, "Hf": 0.04, "Ho": 0.0, "Nb": 0.0}, "lowest_empty_state_shares": {"O": 0.55, "Si": 0.45, "Hf": 0.0, "Ho": 0.0, "Nb": 0.0}, "threshold_shift_V": -2.227, "largest_force_left_eV_per_angstrom": 0.108, "dopants": {"Ho": {"effective_coordination_number": 5.29, "oxygen_bond_angstrom": 2.259, "share_of_its_oxygens_on_Si": 0.26, "share_of_its_oxygens_on_Hf": 0.57}, "Nb": {"effective_coordination_number": 4.06, "oxygen_bond_angstrom": 1.877, "share_of_its_oxygens_on_Si": 0.0, "share_of_its_oxygens_on_Hf": 0.78}}, "Si_O_Si_bridges": 44, "oxygens_on_one_Si": 7, "O_O_bonds": 0}, "structure_from_the_learned_potentials": {"cell_angstrom": [10.5, 10.5, 29.0], "elements": "O Si O O O Si Si Si Si O O Si O O Si O O Si O O O Si O O O O O Si Si Si O O O O O Si O Si O Si O O O Si Si O O O Si Si O O Si O Si O O O O O O Si O O Si O O O O O O Si Hf O O Hf O Hf O Hf O O Hf O Hf O O O O O Hf Hf Hf O O Hf O O O Hf O Hf O Hf O O O O Hf Hf Hf Hf O Hf O O O Hf O O O O O Hf O Hf O O O O Hf O O O O Hf O O O O O Hf O O O Ho Ho O O O O O O O Nb O O O O O Nb O Ho Ho Ho Ho", "tags": "0001011010000111101011011110001101000101110000011001111010000110010101112222112111222211111122212211222211112211122221122121221111122111212222111111111111111111111111", "positions_angstrom": [[9.705, 2.914, 5.103], [5.353, 4.503, 6.514], [2.316, 9.972, 5.628], [7.978, 3.853, 11.338], [0.91, 6.389, 7.444], [9.342, 4.394, 10.644], [5.687, 0.341, 11.578], [0.956, 6.766, 5.844], [1.634, 7.559, 11.529], [6.154, 0.969, 7.709], [7.594, 1.298, 5.541], [10.492, 2.656, 8.253], [0.578, 3.699, 7.158], [8.344, 8.439, 10.09], [7.189, 2.818, 12.453], [1.734, 6.88, 10.058], [2.949, 8.492, 11.706], [9.18, 1.547, 5.88], [5.487, 10.301, 9.964], [6.654, 5.392, 6.134], [2.504, 3.224, 11.09], [2.802, 10.094, 11.585], [1.204, 1.643, 8.631], [1.572, 0.034, 12.47], [8.583, 8.26, 12.736], [6.349, 1.819, 11.458], [9.942, 3.354, 9.562], [7.882, 5.614, 7.14], [3.874, 9.891, 6.164], [2.011, 6.292, 8.629], [0.187, 8.251, 11.343], [6.537, 6.292, 9.882], [5.508, 2.968, 5.997], [1.499, 6.72, 12.882], [10.183, 0.298, 5.53], [0.75, 9.684, 6.093], [4.953, 0.424, 5.462], [7.984, 6.986, 9.475], [9.308, 1.839, 7.478], [3.538, 3.535, 9.828], [2.341, 10.171, 9.972], [5.021, 4.146, 10.404], [0.666, 5.363, 5.021], [6.073, 1.426, 6.144], [3.725, 6.947, 6.327], [9.153, 5.271, 6.295], [5.13, 4.514, 8.135], [2.579, 4.67, 8.995], [1.33, 3.55, 12.218], [10.303, 4.247, 5.837], [4.221, 5.457, 5.869], [0.385, 2.227, 12.441], [1.706, 0.152, 8.649], [9.553, 0.035, 11.447], [6.15, 4.79, 9.363], [3.804, 10.355, 7.728], [1.923, 4.257, 13.515], [2.442, 7.147, 5.391], [4.506, 8.368, 6.09], [0.769, 9.697, 7.726], [0.193, 8.203, 5.627], [9.205, 8.933, 11.413], [6.444, 9.949, 12.63], [7.91, 7.113, 7.79], [4.909, 0.551, 8.678], [9.338, 9.949, 16.352], [7.689, 4.542, 8.361], [4.019, 2.001, 9.129], [3.37, 6.848, 7.923], [4.08, 0.456, 11.943], [9.109, 5.945, 10.122], [0.057, 0.644, 12.645], [0.908, 6.594, 23.54], [0.899, 2.592, 21.972], [0.908, 5.117, 22.156], [4.406, 1.34, 23.553], [2.279, 0.909, 16.855], [2.438, 10.257, 18.552], [2.657, 5.444, 23.972], [1.0, 2.365, 19.897], [9.265, 4.377, 16.991], [9.644, 6.495, 20.218], [6.155, 4.003, 22.446], [6.158, 0.192, 23.979], [0.904, 1.337, 23.552], [7.904, 10.371, 22.158], [4.226, 3.865, 18.216], [1.366, 3.386, 18.142], [2.655, 3.852, 20.281], [4.366, 6.479, 18.01], [5.899, 5.102, 18.585], [4.338, 2.618, 19.838], [7.906, 6.593, 23.543], [4.402, 7.841, 21.965], [0.906, 10.372, 22.151], [2.481, 5.965, 14.662], [2.654, 2.634, 23.927], [7.901, 2.594, 21.967], [0.331, 0.789, 18.967], [9.346, 9.958, 18.322], [6.158, 7.883, 23.92], [7.905, 1.342, 23.551], [4.407, 10.368, 22.164], [2.656, 4.002, 22.451], [9.88, 3.581, 20.23], [8.634, 5.068, 14.432], [0.899, 8.913, 18.066], [7.852, 5.73, 18.634], [6.155, 9.255, 22.448], [9.655, 9.258, 22.437], [4.396, 7.901, 19.773], [5.391, 4.071, 15.136], [7.802, 0.78, 18.258], [4.406, 6.588, 23.548], [2.649, 7.886, 23.918], [9.648, 2.638, 23.929], [7.901, 7.843, 21.958], [0.821, 7.634, 19.829], [2.676, 6.615, 19.944], [9.657, 5.448, 23.97], [4.405, 5.117, 22.157], [2.704, 7.86, 15.382], [9.656, 7.889, 23.908], [2.632, 5.21, 18.469], [4.402, 2.59, 21.967], [2.654, 9.254, 22.443], [2.277, 4.929, 16.369], [0.784, 6.111, 18.361], [9.631, 9.031, 20.248], [5.929, 6.508, 20.006], [7.792, 7.496, 19.907], [9.657, 0.194, 23.968], [6.156, 5.442, 23.971], [2.76, 1.261, 19.886], [0.641, 2.6, 15.356], [9.716, 4.93, 18.813], [2.651, 0.192, 23.971], [6.307, 5.203, 16.551], [7.905, 5.121, 22.155], [0.908, 7.843, 21.954], [6.153, 2.634, 23.922], [9.654, 4.005, 22.452], [5.992, 3.745, 20.16], [2.566, 9.085, 20.295], [3.804, 2.899, 15.454], [7.739, 9.602, 14.416], [9.724, 6.421, 13.263], [4.021, 9.068, 18.078], [4.96, 1.275, 18.436], [0.082, 4.61, 11.701], [10.087, 10.456, 14.009], [6.151, 8.944, 20.301], [8.223, 8.237, 18.116], [6.171, 3.679, 13.382], [6.32, 1.052, 17.201], [6.737, 2.547, 16.111], [8.212, 2.051, 13.418], [6.887, 7.802, 15.32], [4.411, 5.811, 14.688], [10.153, 7.326, 15.158], [2.111, 2.765, 16.347], [5.999, 10.181, 16.023], [8.272, 6.426, 16.296], [8.966, 3.118, 15.254], [0.695, 9.14, 15.591], [4.833, 7.885, 16.18]]}, "structure_after_r2SCAN": {"cell_angstrom": [10.5, 10.5, 29.0], "elements": "O Si O O O Si Si Si Si O O Si O O Si O O Si O O O Si O O O O O Si Si Si O O O O O Si O Si O Si O O O Si Si O O O Si Si O O Si O Si O O O O O O Si O O Si O O O O O O Si Hf O O Hf O Hf O Hf O O Hf O Hf O O O O O Hf Hf Hf O O Hf O O O Hf O Hf O Hf O O O O Hf Hf Hf Hf O Hf O O O Hf O O O O O Hf O Hf O O O O Hf O O O O Hf O O O O O Hf O O O Ho Ho O O O O O O O Nb O O O O O Nb O Ho Ho Ho Ho", "tags": "0001011010000111101011011110001101000101110000011001111010000110010101112222112111222211111122212211222211112211122221122121221111122111212222111111111111111111111111", "positions_angstrom": [[9.705, 2.914, 5.103], [5.353, 4.503, 6.514], [2.316, 9.972, 5.628], [7.473, 4.011, 10.788], [0.91, 6.389, 7.444], [9.084, 4.45, 10.431], [5.573, 0.3, 11.526], [0.956, 6.766, 5.844], [1.414, 7.591, 11.433], [6.154, 0.969, 7.709], [7.594, 1.298, 5.541], [10.492, 2.656, 8.253], [0.578, 3.699, 7.158], [8.163, 8.564, 9.915], [6.89, 2.934, 12.108], [1.686, 6.756, 10.081], [2.785, 8.424, 11.711], [9.18, 1.547, 5.88], [5.383, 10.212, 9.942], [6.654, 5.392, 6.134], [2.323, 3.246, 10.898], [2.681, 10.032, 11.625], [1.204, 1.643, 8.631], [1.412, -0.058, 12.479], [8.483, 8.276, 12.463], [6.12, 1.799, 11.234], [9.846, 3.382, 9.494], [7.882, 5.614, 7.14], [3.874, 9.891, 6.164], [2.011, 6.292, 8.629], [0.099, 8.39, 10.956], [6.415, 6.327, 9.804], [5.508, 2.968, 5.997], [1.077, 6.8, 12.771], [10.183, 0.298, 5.53], [0.75, 9.684, 6.093], [4.953, 0.424, 5.462], [7.829, 7.065, 9.434], [9.308, 1.839, 7.478], [3.472, 3.547, 9.742], [2.306, 10.17, 9.995], [4.883, 4.164, 10.388], [0.666, 5.363, 5.021], [6.073, 1.426, 6.144], [3.725, 6.947, 6.327], [9.153, 5.271, 6.295], [5.13, 4.514, 8.135], [2.553, 4.666, 8.868], [1.114, 3.559, 11.988], [10.303, 4.247, 5.837], [4.221, 5.457, 5.869], [0.338, 2.163, 12.168], [1.677, 0.146, 8.676], [9.463, 0.102, 11.214], [6.166, 4.724, 9.454], [3.804, 10.355, 7.728], [1.726, 4.323, 13.228], [2.442, 7.147, 5.391], [4.506, 8.368, 6.09], [0.769, 9.697, 7.726], [0.193, 8.203, 5.627], [9.103, 9.014, 11.185], [6.425, 10.014, 12.571], [7.91, 7.113, 7.79], [4.909, 0.551, 8.678], [8.984, 9.998, 16.054], [7.689, 4.542, 8.361], [3.997, 1.995, 9.086], [3.37, 6.848, 7.923], [3.986, 0.353, 11.98], [8.976, 6.064, 10.119], [-0.094, 0.649, 12.476], [0.54, 6.55, 23.161], [0.531, 2.548, 21.593], [0.539, 5.073, 21.777], [4.037, 1.296, 23.173], [1.817, 0.744, 16.39], [2.063, 10.194, 18.195], [2.289, 5.399, 23.593], [0.657, 2.303, 19.544], [8.932, 4.299, 16.671], [9.278, 6.448, 19.869], [5.787, 3.959, 22.067], [5.789, 0.147, 23.6], [0.536, 1.292, 23.173], [7.535, 10.326, 21.779], [3.875, 3.826, 17.86], [1.064, 3.265, 17.753], [2.294, 3.79, 19.898], [4.051, 6.444, 17.632], [5.548, 5.045, 18.261], [3.986, 2.56, 19.463], [7.538, 6.548, 23.164], [4.034, 7.796, 21.586], [0.538, 10.328, 21.772], [2.235, 5.946, 14.424], [2.286, 2.589, 23.547], [7.533, 2.549, 21.587], [-0.005, 0.722, 18.618], [8.972, 9.938, 18.022], [5.79, 7.839, 23.541], [7.537, 1.297, 23.171], [4.038, 10.324, 21.784], [2.288, 3.957, 22.071], [9.53, 3.504, 19.844], [8.295, 5.06, 14.186], [0.52, 8.85, 17.686], [7.488, 5.703, 18.286], [5.787, 9.211, 22.069], [9.287, 9.213, 22.057], [4.049, 7.856, 19.411], [5.065, 3.984, 14.843], [7.457, 0.788, 17.971], [4.038, 6.544, 23.168], [2.281, 7.842, 23.538], [9.28, 2.593, 23.549], [7.533, 7.799, 21.578], [0.459, 7.571, 19.466], [2.329, 6.569, 19.56], [9.289, 5.404, 23.591], [4.037, 5.072, 21.778], [2.355, 7.848, 15.112], [9.288, 7.844, 23.528], [2.288, 5.154, 18.119], [4.034, 2.545, 21.588], [2.286, 9.21, 22.063], [1.931, 4.887, 16.047], [0.421, 6.024, 18.024], [9.266, 8.981, 19.878], [5.568, 6.462, 19.668], [7.425, 7.459, 19.545], [9.289, 0.149, 23.589], [5.788, 5.397, 23.592], [2.425, 1.206, 19.477], [0.309, 2.642, 14.967], [9.334, 4.887, 18.493], [2.283, 0.147, 23.592], [6.034, 4.968, 16.259], [7.537, 5.076, 21.776], [0.54, 7.798, 21.575], [5.784, 2.59, 23.542], [9.286, 3.961, 22.072], [5.64, 3.685, 19.789], [2.178, 9.034, 19.905], [3.467, 2.824, 15.152], [7.585, 9.328, 14.336], [9.388, 6.398, 13.066], [3.66, 9.044, 17.719], [4.62, 1.281, 17.982], [-0.28, 4.533, 11.618], [9.794, 10.536, 13.804], [5.787, 8.914, 19.902], [7.869, 8.204, 17.747], [5.852, 3.707, 13.056], [6.023, 0.966, 16.834], [6.456, 2.373, 15.627], [8.178, 2.434, 12.861], [6.508, 7.616, 15.027], [4.149, 5.779, 14.46], [9.57, 7.496, 14.894], [1.755, 2.644, 16.004], [5.73, 9.999, 15.765], [7.901, 6.326, 16.027], [8.624, 3.085, 14.936], [0.382, 9.168, 15.349], [4.476, 7.915, 15.894]]}, "notes_on_the_results": {"known_limit": "Where our DFT code holds a lanthanide's 4f shell in the core, it uses pslibrary's PAW files with an added f projector. That projector was set by agreement with VASP, so a repeat in VASP isn't wholly independent. "}, "run_times": ["melt and quench of 2 cells with the learned potential PET-MAD, 64 runs (166 atoms): 2,017 to 4,886 s each on 4 vCPUs (AMD EPYC, Intel Xeon).", "r²SCAN relaxation in our DFT code, 128 runs (166 atoms): 128 to 1,450 s each on 16 vCPUs (AMD EPYC, Intel Xeon).", "HSE06 single point in our DFT code, 4 runs (166 atoms): 413 to 630 s each on 16 vCPUs (AMD EPYC)."]}